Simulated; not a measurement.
{"formula": "Ti2(SO4)3", "space_group": "P-1", "property": "vacancy", "of": {"defect": "S vacancy", "charge": 0}, "method": {"name": "r²SCAN+U (U = 1.4 eV on Ti) supercell, relaxed in a fixed cell", "program": "dft", "known_error": ""}, "notes": ["Only the neutral defect was calculated, though in a crystal with a gap a charged one may cost less.", "An element's sites are numbered in the order in which the structure lists them.", "The remaining notes are on the crystal's structure and ground state.", "r²SCAN+U can choose the wrong magnetic order, or give one to a crystal that really has none.", "A U can give moments to a compound with one d electron that really has none, as it does the metal SrVO₃, and VO₂, whose ions really pair.", "With a U, an order of the d orbitals can distort a crystal far more than it really does."], "caution": "Some of these results are doubtful; see the notes after them.", "values": {"formation_energy_with_its_atom_put_in_its_element_eV": null, "element_as": null, "change_of_net_moment_muB": null}, "structure": {"cell": {"a": 8.4, "b": 8.406, "c": 8.924, "alpha": 62.94, "beta": 62.1, "gamma": 60.76}, "sites": [["Ti", "2i", 0.1438, 0.1425, 0.068], ["Ti", "2i", 0.3526, 0.3543, 0.4474], ["S", "2i", 0.0325, 0.4677, 0.2471], ["S", "2i", 0.2524, 0.9631, 0.7497], ["S", "2i", 0.4512, 0.7551, 0.2557], ["O", "2i", 0.02, 0.62, 0.0794], ["O", "2i", 0.1136, 0.2809, 0.2156], ["O", "2i", 0.1171, 0.893, 0.762], ["O", "2i", 0.1598, 0.4769, 0.3101], ["O", "2i", 0.1601, 0.5143, 0.6202], ["O", "2i", 0.2042, 0.9848, 0.9234], ["O", "2i", 0.2339, 0.1514, 0.6142], ["O", "2i", 0.2622, 0.8891, 0.2363], ["O", "2i", 0.3949, 0.2007, 0.907], ["O", "2i", 0.4511, 0.83, 0.7054], ["O", "2i", 0.465, 0.7685, 0.4083], ["O", "2i", 0.4657, 0.5593, 0.2892]], "relaxed_in": "r²SCAN+U (U = 1.4 eV on Ti)", "starting_structure": "a calculated one from the Materials Project"}, "ground_state": {"method": "r²SCAN+U", "program": "dft", "energy_above_hull_meV_per_atom": 9, "magnetic_order": "ferromagnetic", "kind_of_order_is_decided_in_this_method": false}, "notes_on_the_results": {"notes": ["Those differ slightly, which adds to the error of any difference between the runs, and can by itself fail a check.", "Its energy isn't settled. With the atom put back, the supercell doesn't return to the crystal's state, but stays 1.57 eV above it. It changes the moments of atoms over 5.0 Å away by up to 0.7 μB, so the supercell has left the crystal's magnetic state. It changes how the orbitals are filled over 5.0 Å away, so the supercell has left the crystal's state. In a supercell of 136 atoms that repeats every 12.3 Å, the calculation gave 2.15 eV for the vacancy on S2, against orthorhombic S₈ (space group Fddd). Relaxed again without the vacancy, the supercell stays 1.57 eV above the undistorted crystal, so the vacancy is set against the undistorted one, with only 0.05 eV taken off for that. The cell's net moment changed by −6.00 μB. A lone vacancy's energy in this crystal may be very different, so nothing here counts as a value. A learned potential (PET-OMat) gave DFT its first guess. 30 further starting structures for DFT had a new bond or two between the vacancy's anions, or one anion moved into the empty site. One of the first kind gave the lowest form, though those anions moved apart again.", "The remaining notes are on the crystal's structure and ground state.", "The crystal's relaxation began in space group R-3 with 34 atoms in the primitive cell, and didn't keep that symmetry.", "The magnetic order is undecided, since the lowest states are too close to rank with confidence.", "The gap depends on the order: in r²SCAN+U and on the same k-points, another state, with opposed spins and no net moment, has a gap that is 0.07 eV wider."]}, "run_times": {"this_property": ["The learned potential PET-OMat, relaxations of a supercell with a vacancy (135 atoms, 3 defect positions): 15 min on 16 vCPUs (AMD EPYC).", "r²SCAN+U relaxation in a fixed cell, 40 runs (8 k-points, spin-polarised): from 13 min (135 atoms, 15 steps) to 85 min (135 atoms, 60 steps) on 16 vCPUs, summing to 27 h.", "r²SCAN+U single point, 17 runs (spin-polarised): from 30 s (34 atoms, 32 k-points) to 7.1 min (135 atoms, 12 k-points) on 16 vCPUs, summing to 72 min.", "r²SCAN+U single point, with its SCF unconverged (135 atoms, 8 k-points, spin-polarised): 43 min on 16 vCPUs (Intel Xeon).", "r²SCAN+U single point (135 atoms, 8 k-points, spin-polarised): 1.7 h on 32 vCPUs (Intel Xeon).", "Together these used 526 vCPU-hours.", "Its runs, timed or not, include those on the perfect crystal, but not any shared ones behind its element's energy."]}}